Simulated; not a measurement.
{"step": "CHOH* → COH* + H*", "face": "CsCl-type RuSi(110)", "about": "Part of a network of reactions for the thermal atomic layer deposition of RuSi on itself. The slab was cut from the crystal at rev-vdW-DF2's lattice (a = 2.931 Å), and is 6.3 Å thick, with its lowest 50% of atoms held and Ru and Si outermost. In rev-vdW-DF2 it had the lowest surface energy of 8 endings of 5 low-index faces that aren't polar, each in its smallest cell, at chemical potentials midway between those of the film's equilibria with its two neighbouring solids. In rev-vdW-DF2's tests of this slab with Cl, CO and an adatom, a finer k-mesh than the energies' moved an energy of adsorption by up to 0.03 eV (1.5%), a wider cell (where the site was the same) by 0.02 eV (1.1%), and more held layers by 0.04 eV (2.2%), where the percentages are of those energies' mean size. The film is taken to be this form of the crystal, though it may grow in another, or be amorphous.", "method": "Plane-wave PAW DFT in our DFT code. rev-vdW-DF2 made the structures and vibrations, from starts that learned potentials proposed, and r²SCAN+rVV10, optB88-vdW and RPBE are single points on those structures. optB88-vdW is close kin to rev-vdW-DF2, so their agreement shows little, and RPBE has no dispersion, so it binds large fragments too weakly. A star marks what is adsorbed. Each fragment is alone in its cell on a clean face, where a film that grows is crowded and rough. Energies are electronic, with no zero-point energy unless they say so. The slab is Ru32Si32, with its lowest 32 atoms held, in a cell of 0.97 nm² by 22.5 Å, with a dipole correction. Its k-mesh is 2×2 shifted for structures and 3×3 for energies, which are extrapolated from a Gaussian smearing of 0.2 eV. Each energy had a search for lower electronic states. rev-vdW-DF2's also tested for a magnet, and the other methods have spin only where it found one. Wavenumbers are with the slab held still, so by the reduced mass the stretch of a bond to one of its atoms is too low, by up to about half where that atom is much the lighter. Reactants and products are each at their lowest found, and apart, from runs that aren't among those timed here. Atoms count as bonded within 1.22 times the sum of their covalent radii plus 0.1 Å, and hollows of different stacking aren't told apart.", "search": "The learned potential PET-MAD began 18 scans and 40 guesses with the bonds half made, and refined the lowest, which it also tried at 24 other places. Another learned potential climbed from 32 copies of the lowest tops. DFT tried 4 of the lowest paths, and a lower one may exist. Moves between sites and conformers are taken to be faster than the step. One calculator jumped between all these structures, which is the likely cause of any warning on its trajectory's energy.", "known_errors": ["Against 15 barriers of small molecules on Ru, Rh, Ir and NiAl, derived from measurements (three are those of functionals that match molecular beams, one of them RPBE), the mean absolute error was 0.41 eV (46% of the mean size) in rev-vdW-DF2, 0.50 (55%) in r²SCAN+rVV10, 0.35 (39%) in optB88-vdW and 0.16 (18%) in RPBE. On average rev-vdW-DF2 put the 7 from the gas 0.56 eV (77%) too low, the 5 splittings on the surface 0.29 eV (31%) too low and the 3 recombinations 0.28 eV (22%) too high. In rev-vdW-DF2, 29 differences between them of over 0.2 eV (0.87 on average) were 58% off, and 86% had the right sign. So rev-vdW-DF2 missed our pass mark (0.2 eV and 25%, with differences under 50% off and 85% right in sign). RPBE met it. Trends between faces are barely tested. No measured case had a halogen, a precursor or a large ligand, or was on Mo or a silicide.", "A random 162 steps were searched again on PET-MAD alone, about three times as hard and from another seed. In rev-vdW-DF2 its top was over 0.1 eV lower (about 14% of a typical barrier) in 24, and that much higher in 11. Only 10 of the lower ones were converged saddles that lead to the products, and those were at most 0.5 eV lower.", "As a test of the program alone, VASP made r²SCAN+rVV10 single points on the same structures for 1099 steps of smaller fragments without spin. Its barriers differed from our DFT code's by a mean 0.004 eV (0.6% of their mean size), and by at most 0.03."], "outcome": "The top is a saddle that was converged on DFT's forces, with a negative curvature along its mode. DFT relaxations from its two sides gave the structures before and after it. Those could stop at 0.05 eV/Å, so either may be a shelf and no true minimum.", "top_above_the_reactants_eV": {"rev-vdW-DF2": 0.64, "r²SCAN+rVV10": 0.62, "optB88-vdW": 0.72, "RPBE": 0.87, "range": "0.25 eV, 35% of their mean size (0.10 eV without RPBE)"}, "reaction_energy_eV": {"rev-vdW-DF2": 0.14, "r²SCAN+rVV10": 0.14, "optB88-vdW": 0.19, "RPBE": 0.39, "range": "0.25 eV, 116% of their mean size (0.05 eV without RPBE)", "signs": "agree"}, "rates": {"about": "By transition-state theory, at kT/h over the highest in free energy of the top and the two sides, with no tunnelling, diffusion or count of equivalent paths. Where two fragments meet, a constant is per site, and is to be multiplied by both coverages. The adsorbate's atoms vibrate harmonically on a rigid slab, with imaginary modes and those under 50 cm⁻¹ raised to that, which understates the entropy of what is loosely bound.", "°C": [200, 300, 400], "forward": {"rev-vdW-DF2_zero_point_change_to_the_top_eV": -0.14, "rev-vdW-DF2_prefactor_over_the_top_at_300_°C_per_s": "2.1e+12", "log10_rate_constant_per_s": {"rev-vdW-DF2": [7.0, 7.9, 8.7], "r²SCAN+rVV10": [7.2, 8.2, 8.8], "optB88-vdW": [6.1, 7.2, 8.0], "RPBE": [4.5, 5.9, 6.9], "range": [2.7, 2.3, 1.9], "range_without_RPBE": [1.1, 1.0, 0.8]}}, "backward": {"rev-vdW-DF2_zero_point_change_to_the_top_eV": 0.01, "rev-vdW-DF2_prefactor_over_the_top_at_300_°C_per_s": "3.8e+12", "log10_rate_constant_per_s": {"rev-vdW-DF2": [7.2, 8.1, 8.8], "r²SCAN+rVV10": [7.4, 8.3, 9.0], "optB88-vdW": [6.9, 7.9, 8.6], "RPBE": [7.4, 8.3, 8.9], "range": [0.5, 0.4, 0.4], "range_without_RPBE": [0.5, 0.4, 0.4]}}}, "in_rev-vdW-DF2": {"apart": {"CHOH*": "C to 1 Ru", "COH*": "C to 2 Ru and 1 Si", "H*": "H to 1 Ru"}, "along_the_path": {"before": {"eV_against_the_top_on_the_structures_mesh": -0.08, "parting_C1–H2_Å": 1.18, "bonded": "C to 2 Ru and 1 Si; H to 1 Ru"}, "top": {"eV_against_the_top_on_the_structures_mesh": 0.0, "parting_C1–H2_Å": 1.45, "bonded": "C to 2 Ru and 1 Si; H to 1 Ru"}, "after": {"eV_against_the_top_on_the_structures_mesh": -0.39, "parting_C1–H2_Å": 2.36, "bonded": "C to 2 Ru and 1 Si; H to 1 Ru"}}, "at_the_top": {"bonds_to_the_slab_Å": {"C1–Si(s)": [1.87], "C1–Ru(s)": [2.11, 2.15], "H2–Ru(s)": [1.67]}, "own_bonds_Å": {"C1–O3": 1.38, "O3–H4": 0.98}, "bader_charge_e": -0.87, "bader_charges_e": {"C1": -0.38, "H2": -0.02, "O3": -1.03, "H4": 0.56}, "work_function_eV": {"clean": 5.14, "with_it": 4.93}, "d_band_centre_of_the_bonded_atoms_when_clean_eV": -1.33, "largest_move_of_a_slab_atom_Å": 0.29, "wavenumbers_cm-1": "523i 126 195 326 402 441 591 655 1066 1236 1919 3524", "structure_Å": "C1 0.00 0.00 1.13; H2 1.17 0.76 1.53; O3 -0.19 -0.42 2.43; H4 -1.15 -0.56 2.57; Si(s) -1.25 0.84 0.00; Ru(s) 1.65 0.57 -0.06; Ru(s) -0.03 -1.76 -0.11"}}, "run_times": ["a search for a fragment's poses with the learned potential PET-MAD (68 atoms): 176 s on 16 vCPUs (AMD EPYC).", "a search for a step's saddles with the learned potential PET-MAD (68 atoms): 1,043 s on 16 vCPUs (AMD EPYC).", "rev-vdW-DF2 search for a saddle and its ends in our DFT code, with the learned potential PET-MAD choosing the steps, 2 runs (68 atoms): 253 to 581 s each on 16 vCPUs (AMD EPYC).", "rev-vdW-DF2 relaxation of a slab in our DFT code (64 atoms): 22 s on 16 vCPUs (AMD EPYC).", "rev-vdW-DF2 single point on a slab in our DFT code, with a search for lower electronic states, 3 runs (64 to 68 atoms): 13 to 243 s each on 16 vCPUs (AMD EPYC).", "r²SCAN+rVV10 single point on a slab in our DFT code, with a search for lower electronic states, 2 runs (64 to 68 atoms): 57 to 175 s each on 16 vCPUs (AMD EPYC, Intel Xeon).", "optB88-vdW single point on a slab in our DFT code, with a search for lower electronic states, 2 runs (64 to 68 atoms): 25 to 39 s each on 16 vCPUs (AMD EPYC).", "RPBE single point on a slab in our DFT code, with a search for lower electronic states, 2 runs (64 to 68 atoms): 15 to 20 s each on 16 vCPUs (AMD EPYC).", "searches for saddles and their ends with a learned potential, and not DFT (68 atoms): 20 s on one shared H100.", "rev-vdW-DF2 force constants of an adsorbate by finite differences in our DFT code (68 atoms): 392 s on 16 vCPUs (AMD EPYC)."]}